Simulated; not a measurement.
{"film": "amorphous Ga–Zn oxide (Ga:Zn = 1:1)", "defect": "none", "method": "Plane-wave PAW DFT in VASP 6.6.1, with the potentials In_d, Ga_d_GW, Zn, O and H, at 450 eV, in a periodic amorphous cell of about 72 metal atoms, made self-consistent at the one k-point (¼, ¼, ¼). Each run begins with a rough one in PBEsol, which in a charged cell gives a BRMIX warning, as it starts from neutral atoms. Every run is a single point at a structure that r²SCAN relaxed in our DFT code, in a cell that a learned potential had quenched. r²SCAN and LAK are meta-GGAs, and HSE06 is a screened hybrid. A shift is a core electron's binding energy, as XPS sees it, less its element's mean in the perfect cell. An initial-state shift has no hole, and is that of the depth of r²SCAN's 1s level, for the metals too. A shift with the hole comes from the cost in total energy of taking an electron from one atom's O 1s, In 3d, Ga 2p or Zn 2p shell and out of the cell, while the valence electrons relax, without spin, and the atoms and the other core electrons are held. That cost less the 1s level's depth is set against its mean over eight O, or two atoms of that metal, drawn at random from the perfect cell, and the difference is added to the initial-state shift. So a cell's drawn atoms of one element have the same mean shift in every method, and the methods' agreement on the metals is partly by construction. The crystals were relaxed in r²SCAN in VASP, and then run likewise. In, Ga and Zn count as bonded to O within 2.65, 2.35 and 2.5 Å, and to H within 2.45, 2.2 and 2.25, and H to O within 1.3.", "film's_making": "The film is modelled by 8 cubic, periodic and stoichiometric cells of 162 atoms, with no surface and no hydrogen of their own. A learned potential cooled each from a melt, at 10 K/ps from 1,900 to 700 K, at no pressure. r²SCAN relaxed the cells to zero pressure, though a cube keeps a shear stress of about 1 GPa, and aged them: it put a vacancy (neutral, and +2) or a proton at each O, or a hydride beside each metal atom, relaxed, undid that and relaxed again, and kept any form that was over 0.04 eV lower with no O–O or metal–metal bond. A wider search can still find lower ones. A sputtered or ALD film isn't made so, and its structure may differ.", "known_errors": "An initial-state shift can have the wrong sign beside a defect: in our first 450 or so defects, r²SCAN's hole added 0.4 to 1.0 eV at a hydroxyl, and took 0.3 to 1.0 eV from a metal with trapped electrons, 0.2 ± 0.1 from a hydride's metal and 0.1 ± 0.2 from an O beside a vacancy. Beside a charged defect that was alone, with no free carriers, the shifts would be roughly 0.2 eV higher for each positive charge and lower for each negative one, which can be 100% of them, and that isn't added. The few drawn atoms leave the zero of the shifts with a hole unsure by about 0.04 eV, or 8% of a shift of 0.5 eV. In five defects' cells, a cutoff of 600 eV or four k-points moved r²SCAN's shifts by at most 0.01 eV, or 2% of their mean size. Between gases, such shifts were within about 5% of those of PySCF with all electrons, though each metal had only two or three gases. No larger cell was tried, and no second code has repeated a film.", "lab_check": "Against hydroxyls' measured O 1s shifts in eight crystalline hydroxides and oxyhydroxides, r²SCAN's were 14% (0.16 eV) off on average, mostly too small, which passes our bar of 25%. LAK's and HSE06's were 12% off. In amorphous InGaZnO₄, ZnGa₂O₄ and ZnAl₂O₄, seven separations of O 1s from a metal's line, less the same in that metal's own oxide, were 92% (0.23 eV) off in r²SCAN, which misses that bar, though the sources themselves scatter by 0.1 to 0.3 eV. The shifts of metal–metal bonds in GaSe and InSe had the right sign and were 33% too small, but are too few for a test. No shift at a vacancy or a hydride was checked.", "series": "XPS shifts: perfect cells of amorphous Ga–Zn oxide (Ga:Zn = 1:1)", "cell": {"name": "cell 6", "atoms": "Ga36 Zn36 O90", "side_Å": 12.66, "film's_density_g/cm³": 5.17}, "atoms": [{"line": "Ga 2p of atom 23", "neighbours": "O at 1.79, 1.85, 1.86 and 1.94 Å; nearest metal Zn at 3.01 Å", "initial-state_shift_in_r²SCAN_eV": -0.05, "shift_with_the_hole_eV": {"r²SCAN": -0.06, "LAK": -0.05, "HSE06": -0.06}}, {"line": "Ga 2p of atom 30", "neighbours": "O at 1.79, 1.83, 1.86 and 1.86 Å; nearest metal Ga at 3.11 Å", "initial-state_shift_in_r²SCAN_eV": -0.22, "shift_with_the_hole_eV": {"r²SCAN": -0.21, "LAK": -0.22, "HSE06": -0.21}}, {"line": "Zn 2p of atom 44", "neighbours": "O at 1.91, 2.01, 2.10 and 2.11 Å; nearest metal Ga at 3.14 Å", "initial-state_shift_in_r²SCAN_eV": 0.25, "shift_with_the_hole_eV": {"r²SCAN": 0.31, "LAK": 0.32, "HSE06": 0.32}}, {"line": "Zn 2p of atom 71", "neighbours": "O at 1.87, 1.96, 1.99 and 1.99 Å; nearest metal Zn at 2.84 Å", "initial-state_shift_in_r²SCAN_eV": 0.23, "shift_with_the_hole_eV": {"r²SCAN": 0.17, "LAK": 0.16, "HSE06": 0.16}}, {"line": "O 1s of atom 74", "neighbours_(and_how_many_O_each_metal_has)": "Ga at 1.86 Å (4 O), Ga at 1.88 Å (4 O), Ga at 1.99 Å (5 O)", "initial-state_shift_in_r²SCAN_eV": 0.23, "shift_with_the_hole_eV": {"r²SCAN": 0.26, "LAK": 0.27, "HSE06": 0.27}}, {"line": "O 1s of atom 95", "neighbours_(and_how_many_O_each_metal_has)": "Ga at 1.83 Å (4 O), Ga at 1.87 Å (4 O), Zn at 2.07 Å (4 O)", "initial-state_shift_in_r²SCAN_eV": 0.34, "shift_with_the_hole_eV": {"r²SCAN": 0.31, "LAK": 0.32, "HSE06": 0.33}}, {"line": "O 1s of atom 97", "neighbours_(and_how_many_O_each_metal_has)": "Ga at 1.81 Å (4 O), Zn at 1.90 Å (4 O), Zn at 1.99 Å (4 O)", "initial-state_shift_in_r²SCAN_eV": -0.07, "shift_with_the_hole_eV": {"r²SCAN": -0.13, "LAK": -0.12, "HSE06": -0.14}}, {"line": "O 1s of atom 98", "neighbours_(and_how_many_O_each_metal_has)": "Ga at 1.80 Å (4 O), Zn at 1.91 Å (4 O), Zn at 1.95 Å (5 O)", "initial-state_shift_in_r²SCAN_eV": -0.51, "shift_with_the_hole_eV": {"r²SCAN": -0.49, "LAK": -0.51, "HSE06": -0.52}}, {"line": "O 1s of atom 104", "neighbours_(and_how_many_O_each_metal_has)": "Ga at 1.83 Å (4 O), Ga at 1.86 Å (4 O), Zn at 2.03 Å (4 O)", "initial-state_shift_in_r²SCAN_eV": -0.08, "shift_with_the_hole_eV": {"r²SCAN": -0.07, "LAK": -0.08, "HSE06": -0.07}}, {"line": "O 1s of atom 116", "neighbours_(and_how_many_O_each_metal_has)": "Ga at 1.80 Å (4 O), Zn at 1.98 Å (4 O), Ga at 2.02 Å (5 O)", "initial-state_shift_in_r²SCAN_eV": -0.52, "shift_with_the_hole_eV": {"r²SCAN": -0.57, "LAK": -0.57, "HSE06": -0.59}}, {"line": "O 1s of atom 125", "neighbours_(and_how_many_O_each_metal_has)": "Ga at 1.88 Å (4 O), Ga at 1.89 Å (4 O), Zn at 1.92 Å (4 O)", "initial-state_shift_in_r²SCAN_eV": 0.21, "shift_with_the_hole_eV": {"r²SCAN": 0.2, "LAK": 0.19, "HSE06": 0.21}}, {"line": "O 1s of atom 155", "neighbours_(and_how_many_O_each_metal_has)": "Ga at 1.84 Å (4 O), Ga at 1.86 Å (4 O), Zn at 1.95 Å (4 O)", "initial-state_shift_in_r²SCAN_eV": 0.31, "shift_with_the_hole_eV": {"r²SCAN": 0.41, "LAK": 0.42, "HSE06": 0.43}}], "initial-state_shifts_of_all_its_atoms_in_r²SCAN_eV": {"Ga": {"atoms": 36, "standard_deviation": 0.26, "least": -0.44, "most": 0.69, "mean_by_neighbours,_where_three_or_more_have_them": {"the 32 with 4 O": 0.02, "the 4 with 5 O": -0.18}}, "Zn": {"atoms": 36, "standard_deviation": 0.25, "least": -0.42, "most": 0.81, "mean_by_neighbours,_where_three_or_more_have_them": {"the 32 with 4 O": -0.02, "the 3 with 5 O": -0.06}}, "O": {"atoms": 90, "standard_deviation": 0.39, "least": -0.83, "most": 1.06, "mean_by_neighbours,_where_three_or_more_have_them": {"the 34 with Ga2Zn": 0.0, "the 5 with Ga2Zn2": 0.6, "the 9 with Ga3": 0.36, "the 22 with GaZn2": -0.37, "the 15 with GaZn3": 0.18}}}, "mean_binding_energy_of_O_1s_less_a_metal_line's,_less_the_same_in_its_crystalline_oxide_eV": {"Ga 2p, against β-Ga₂O₃": {"r²SCAN": -0.06, "LAK": -0.02, "HSE06": -0.07}, "Zn 2p, against ZnO": {"r²SCAN": -0.13, "LAK": -0.12, "HSE06": -0.13}}, "mean_seconds_for_one_hole_on_16_vCPUs,_with_the_last_two_starting_from_r²SCAN's_orbitals": {"the start in PBEsol": 230, "r²SCAN": 294, "LAK": 307, "HSE06": 2669}, "run_times": ["r²SCAN ground state, with core levels and field gradients, in VASP (162 atoms): 529 s on 16 vCPUs (AMD EPYC).", "single points with a core hole in r²SCAN, then LAK, then HSE06, in VASP, 12 runs (162 atoms): 2,814 to 4,289 s each on 16 vCPUs (AMD EPYC, Intel Xeon).", "LAK ground state, with core levels and field gradients, in VASP (162 atoms): 487 s on 16 vCPUs (Intel Xeon).", "HSE06 ground state, with core levels and field gradients, in VASP (162 atoms): 3,655 s on 16 vCPUs (Intel Xeon)."]}